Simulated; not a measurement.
{"formula": "TlCdSeCl", "space_group": "P3m1", "property": "spin–orbit splittings at the band edges", "method": {"name": "r²SCAN with spin–orbit coupling", "program": "dft", "known_error": "In our tests on 11 semiconductors with no atom heavier than tellurium, r²SCAN's split-off energies were typically 5% under the measured ones (in Carrier and Wei, arXiv:cond-mat/0403409), while its gaps are usually too narrow, and its spin splittings have had only one test against measurement (Sakano et al., arXiv:1205.3005)."}, "notes": ["The bands, and so the gap, were made self-consistent with spin–orbit coupling, with no atom moved.", "Coordinates of k are in the reciprocal axes of the conventional cell.", "The remaining notes are on the crystal's structure and ground state.", "Without spin–orbit coupling, the gap in r²SCAN+rVV10 of a halide of Tl or Pb is typically about 10% too narrow.", "With spin–orbit coupling a gap in r²SCAN+rVV10 is usually too narrow, so it needn't be nearer the real one than the gap without."], "values": {"r²SCAN_gap_without_the_coupling_eV": 1.95, "r²SCAN_gap_with_the_coupling_eV": 1.82, "valence_top_at": "near k = (0.04, 0.04, 0.5)", "conduction_bottom_at": "near k = (0.01, 0, 0.5)", "valence_spin_splitting_meV": 80, "conduction_spin_splitting_meV": 10, "conduction_spin_splitting_coefficient_α_eV_Å": 0.43}, "structure": {"cell": {"a": 4.294, "c": 7.598}, "sites": [["Tl", "1a", 0, 0, 0], ["Cd", "1b", "1/3", "2/3", 0.4261], ["Se", "1c", "2/3", "1/3", 0.3041], ["Cl", "1b", "1/3", "2/3", 0.7601]], "relaxed_in": "r²SCAN+rVV10", "starting_structure": "a calculated one from the Alexandria database"}, "ground_state": {"method": "r²SCAN+rVV10", "program": "dft", "energy_above_hull_meV_per_atom": 74, "magnetic_order": "none"}, "notes_on_the_results": {"notes": ["Without the coupling, neither edge is a threefold level that lies clear of the other bands, so no split-off energy is given.", "Spins at the valence edge: the band's two branches lie 80 meV apart. The edge lies 0.122 Å⁻¹ from A, where time reversal makes them meet, and 108 meV higher than the band there. That is more than the splitting, so the edge has been moved by something else, and no linear coefficient describes it. Close to A the band's branches part by 2αk, with α of 0.95 eV Å across [0 0 1] and next to nothing along it, which doesn't count as the edge's.", "Spins at the conduction edge: the band's two branches lie 10 meV apart. The edge lies 0.012 Å⁻¹ from A, where time reversal makes them meet, and 2.2 meV lower than the band there. Near A they part by 2αk, with a linear coefficient α of 0.43 eV Å across [0 0 1] and next to nothing along it. The spins circle round the point at right angles to k, in Rashba's pattern. Their component along any one axis makes up at most 50% of their squared length, with each direction of k weighted by its splitting squared. Rashba's pattern makes up 100% of the spins' squared length, with the same weights."]}, "run_times": {"this_property": ["r²SCAN single point, 2 runs (4 atoms): 5 s (81 k-points) and 11 s (375 k-points) on 4 vCPUs (Intel Xeon).", "r²SCAN single point with band energies, 2 runs (4 atoms, 81 k-points): 8 s (bands at 70 k-points) and 8 s (bands at 18 k-points) on 4 vCPUs (Intel Xeon).", "r²SCAN+SOC single point with band energies (4 atoms, 81 k-points, with a search for the band edges over many further k-points): 9 s on 16 vCPUs (Intel Xeon).", "Together these used 4.5 vCPU-minutes."]}}